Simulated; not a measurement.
{"formula": "LaRu2", "space_group": "P6_3/mmc", "property": "relaxed structure and formation energy", "method": {"name": "r²SCAN", "program": "dft", "known_error": "On alloys and other crystals with few anions or none in our tests, it missed measured formation enthalpies by 0.05 eV per atom and volumes by 1.5% on average. Its competing phases and elements may have used any of our builds. Put on one zero, their energies agreed within 0.13 meV per atom in nine of ten, but about one magnetic run in fifty ended in another state."}, "notes": ["A learned potential took the relaxation's first steps, and DFT finished it. No distortion of lower symmetry was looked for, except any that an order of spins or orbitals brings, so the crystal may be unstable against one.", "The hull is built from a list of measured and predicted phases of these elements, in the same method. Most of those were relaxed by a learned potential and then loosely by DFT, which in a few left the potential's cell as it was.", "In our tests the cohesive energies of 22 transition metals missed by 0.4 eV per atom on average, and a compound carries its elements' errors in proportion.", "The states at the Fermi level are averaged over about 0.1 eV.", "A label such as Ru1 counts that element's sites, in the structure's order.", "The formation energy is relative to double hcp La and hcp Ru."], "structure": {"cell": {"a": 5.304, "c": 9.275}, "sites": [["La", "4f", "1/3", "2/3", 0.0695], ["Ru", "2a", 0, 0, 0], ["Ru", "6h", 0.8313, 0.6626, 0.25]], "relaxed_in": "r²SCAN", "before_relaxation": {"source": "a calculated one from the Open Quantum Materials Database", "space_group": "P6_3/mmc", "cell": {"a": 5.341, "c": 9.244}, "sites": [["La", "4f", "1/3", "2/3", 0.0682], ["Ru", "2a", 0, 0, 0], ["Ru", "6h", 0.8316, 0.6632, 0.25]]}}, "values": {"formation_energy_eV_per_atom": -0.125, "energy_above_hull_meV_per_atom": 38, "cohesive_energy_eV_per_atom": 5.63, "band_gap_eV": 0.0, "states_at_fermi_level_per_eV_per_atom": 0.9, "unenhanced_sommerfeld_coefficient_mJ_per_K2_per_mol_of_atoms": 2.13, "density_g_per_cm3": 10.03, "volume_Å3_per_atom": 18.83, "magnetic_order": "none", "dimensions_of_bonding": 3, "is_polar": false, "nearest_neighbours_Å": {"Ru–Ru": 2.62, "La–Ru": 3.13}, "neighbours": {"La": "12 Ru (3 at 3.13, 6 at 3.14 and 3 at 3.33 Å) and 4 La (3 at 3.32 and 1 at 3.35 Å)", "Ru1": "6 Ru at 2.79 Å and 6 La at 3.13 Å [icosahedron]", "Ru2": "6 Ru (2 at 2.62, 2 at 2.68 and 2 at 2.79 Å) and 6 La (4 at 3.14 and 2 at 3.33 Å) [icosahedron]"}, "lowest_mixture_of_other_formulas": [{"formula": "LaRu", "space_group": "P6_3/mmc", "share_of_atoms": 0.667, "formation_energy_eV_per_atom": -0.244, "structure_is_from": "OQMD"}, {"formula": "Ru", "share_of_atoms": 0.333}], "energy_above_that_mixture_meV_per_atom": 38}, "measured": ["Measured on LaRu2 (Fd-3m): Sommerfeld coefficient 17 mJ/(K²·mol of atoms) (polycrystal).", "Measured on LaRu2 (Fd-3m): Sommerfeld coefficient 13.9 mJ/(K²·mol of atoms).", "Measured on LaRu2 (Fd-3m): band gap 0 eV (a metal, no gap).", "Measured on LaRu2 (Laves, Fd-3m): band gap 0 eV (a metal, no gap).", "Measured on LaRu2 (Fd-3m): volume 19.49 Å³/atom (diffraction).", "Measured on LaRu2 (Fd-3m): volume 19.05 Å³/atom (diffraction)."], "notes_on_the_results": {"notes": ["Another structure of this formula, a measured one (COD 1523459) in space group Fd-3m, lies 24 meV per atom above the crystal.", "The relaxed crystal is itself among the listed phases, one built by analogy with a form of LaOs₂.", "No lower state came from starting with parallel or opposed spins."]}, "run_times": {"relaxation_and_ground_state": ["The learned potential PET-MAD, first guess at the structure, which DFT may not use (12 atoms): 14 s on 4 vCPUs (AMD EPYC).", "r²SCAN single point, 11 runs (12 atoms): from 16 s (320 k-points, light settings) to 2.5 min (320 k-points, spin-polarised, light settings) on 4 vCPUs, summing to 9.0 min.", "r²SCAN single point, 6 runs (spin-polarised, light settings): from 11 s to 58 s (both of those: 12 atoms, 320 k-points) on 16 vCPUs, summing to 3.9 min.", "r²SCAN relaxation, 2 runs (12 atoms): 12 s (196 k-points, 6 steps) and 15 s (600 k-points, 5 steps) on 16 vCPUs.", "r²SCAN single point with band energies (12 atoms, 320 k-points, bands at 102 k-points): 11 s on 16 vCPUs (AMD EPYC).", "Together these used 1.8 vCPU-hours."]}}